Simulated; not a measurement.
{"formula": "Mg3NiO4", "space_group": "Pm-3m", "property": "core-level shift in X-ray photoemission", "of": {"line": "Ni 2p", "reference": "NiAl, in space group 221"}, "method": {"name": "r²SCAN without a U or spin–orbit coupling, with a core electron taken out of one atom in a supercell of 64 atoms, and the valence electrons relaxed (ΔSCF). Our own script subtracts the reference crystal's result", "program": "VASP 6.6.1, with our DFT code and pydefect 0.10.1 for a charged supercell's images", "known_error": "Our only tests on magnets were ten lines of Fe, Co, Ni, NiO, Co₃Sn₂S₂, CuBi₂O₄ and VN (to which r²SCAN gives moments), of which divalent Cu's lay 1.5 eV below the measured one, and the others from 0.7 below to 0.4 above, while in ionic oxides without moments most lines were about 1 eV too high."}, "notes": ["The hole leaves the supercell charged. The screening part includes a correction of +0.62 eV for its periodic images, with the electrons' permittivity of 3.9 that our DFT code gives in PBEsol+U.", "Counted from the valence band's top, as the known error's measurements of such crystals are too, a shift tells as much of that top as of the atom's charge. Counted from the Fermi level, as most spectra are, the line would lie higher by up to that top's real distance from the conduction band. The top is r²SCAN's, whose error differs between kinds of state, so a small shift between two crystals with unlike tops may be the functional's.", "A positive shift is a higher binding energy than the reference's. The initial-state part is from the level's depth in the ground state, and the screening part is positive where the hole is screened less well than in the reference. Satellites, vibrations and surfaces are left out.", "The level's depth is from the crystal's own cell, and the screening part from two runs of the supercell with the same settings, with the hole and without. There the hole's atom is a species of its own, and the others may have softer PAW files.", "The reference was calculated at its measured structure.", "The remaining notes are on the crystal's structure and ground state.", "In our tests on oxides of divalent Mn or Ni, the gap in r²SCAN with a U was mostly too narrow, by up to 1.8 eV.", "r²SCAN+U can choose the wrong magnetic order, or give one to a crystal that really has none."], "caution": "Some of these results are doubtful; see the notes after them.", "structure": {"cell": {"a": 4.201}, "sites": [["Mg", "3c", 0, 0.5, 0.5], ["Ni", "1a", 0, 0, 0], ["O", "1b", 0.5, 0.5, 0.5], ["O", "3d", 0.5, 0, 0]], "relaxed_in": "r²SCAN+U (U = 2.4 eV on Ni)", "starting_structure": "a calculated one from the Materials Project"}, "values": {"binding_energy_from_the_valence_band_top_eV": 853.11, "binding_energy_shift_eV": 0.31, "initial_state_part_eV": -1.09, "screening_part_eV": 1.41, "counted_from": "the valence band's top", "reference_counted_from": "the Fermi level"}, "ground_state": {"method": "r²SCAN+U", "program": "our DFT code", "energy_above_hull_meV_per_atom": 0, "magnetic_order": "antiferromagnetic"}, "notes_on_the_results": {"notes": ["The spins were started in the crystal's antiferromagnetic order, but without its U. The reference, NiAl, is calculated with no moments allowed, so any shift includes what the moments themselves do. The calculated moment on Ni, if it is real, would split the line into a multiplet. That is left out, since the level is averaged over both spins, so a spectrum's tallest peak may lie elsewhere. The hole changes its atom's valence moment from 1.6 to 0.7 μB. A real line then has satellites, and this is the energy of its best screened part.", "In r²SCAN, whose gaps are usually too narrow, the hole pulls an empty level down to the valence band, and 0.1 electrons fall into it. That makes the energy less sure than usual. If a real hole does so too, its line has satellites, and this is the energy of its best screened part."]}, "run_times": {"this_property": ["Our DFT code, PBEsol+U DFPT permittivity and Born charges with their ground state (16 atoms, 5×5×5 k-mesh, 6×6×6 k-mesh for the field's response in a reduced basis, spin-polarised): 62 s on 16 vCPUs (AMD EPYC).", "pydefect, image-charge correction: 1 s on 4 vCPUs (Intel Xeon).", "Its runs, timed or not, include those on its reference."]}}